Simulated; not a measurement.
{"fragment": "SiF3CH3", "formula": "SiCH3F3", "face": "TaSi₂(10-12)", "about": "Part of a network of reactions for the thermal atomic layer deposition of TaSi2 on itself. The slab was cut from the crystal at rev-vdW-DF2's lattice (a = 4.800, c = 6.586 Å), and is 7.6 Å thick, with its lowest 52% of atoms held and Si outermost. In rev-vdW-DF2 it had the lowest surface energy of 24 endings of 6 low-index faces that aren't polar, each in its smallest cell, at chemical potentials midway between those of the film's equilibria with its two neighbouring solids. In rev-vdW-DF2's tests of this slab with Cl, CO and an adatom, a finer k-mesh than the energies' moved an energy of adsorption by up to 0.009 eV (0.6%), a wider cell (where the site was the same) by 0.01 eV (0.7%), and more held layers by 0.06 eV (3.8%), where the percentages are of those energies' mean size.", "method": "Plane-wave PAW DFT. rev-vdW-DF2 made the structures and vibrations, from starts that learned potentials proposed, and r²SCAN+rVV10, optB88-vdW and RPBE are single points on those structures. optB88-vdW is close kin to rev-vdW-DF2, so their agreement shows little, and RPBE has no dispersion, so it binds large fragments too weakly. A star marks what is adsorbed. Each fragment is alone in its cell on a clean face, where a film that grows is crowded and rough. Energies are electronic, with no zero-point energy unless they say so. The slab is Ta27Si60, with its lowest 45 atoms held, in a cell of 1.53 nm² by 25 Å, with a dipole correction. Its k-mesh is 2×2 shifted for structures and 3×3 shifted for energies, which are extrapolated from a Gaussian smearing of 0.2 eV. Each energy had a search for lower electronic states. rev-vdW-DF2's also tested for a magnet, and the other methods have spin only where it found one. Free molecules and solids were relaxed in rev-vdW-DF2 too, in cells and meshes of their own, and each method has one cutoff for them and the slab. Atoms count as bonded within 1.22 times the sum of their covalent radii plus 0.1 Å, and hollows of different stacking aren't told apart. Wavenumbers are with the slab held still, so by the reduced mass the stretch of a bond to one of its atoms is too low, by up to about half where that atom is much the lighter.", "search": "The learned potential PET-MAD relaxed 112 starts, which were made by bringing the free molecule down onto the face, so a form that lies behind a barrier isn't among them. It then tried 96 changes to the lowest. Another learned potential relaxed 144 more starts. DFT relaxed 5 of the proposed structures.", "known_errors": ["Against 9 binding energies of H, O and small molecules on Ru, Rh and Ir, derived from measurements, the mean absolute error was 0.33 eV (29% of the mean size) in rev-vdW-DF2, 0.49 (43%) in r²SCAN+rVV10, 0.33 (29%) in optB88-vdW and 0.29 (25%) in RPBE. In rev-vdW-DF2, all of them were too strong. RPBE's error is mostly that of NH₃ and two alkanes, which it binds too weakly or not at all. In rev-vdW-DF2, 7 differences between them of over 0.2 eV (0.61 on average) were 25% off, and 100% had the right sign. So rev-vdW-DF2 missed our pass mark (0.2 eV and 25%, with differences under 50% off and 85% right in sign). Trends between faces are barely tested. No measured case had a halogen, a precursor or a large ligand, or was on Mo or a compound.", "A random 75 early fragments were searched again, about three times as hard and from another seed. In rev-vdW-DF2 that found a state over 0.1 eV lower (3% of a mean formation energy) in 6 of them, by at most 0.8 eV. The larger ones among them had had about 50 to 65 starts on PET-MAD, where later ones have 112."], "adsorption_energy_eV": {"reaction": "SiF3CH3(g) → SiF3CH3*", "rev-vdW-DF2": -0.31, "r²SCAN+rVV10": -0.34, "optB88-vdW": -0.4, "RPBE": 0.08, "range": "0.48 eV, 170% of their mean size (0.09 eV without RPBE)", "signs": "differ, but only by RPBE's"}, "formation_energy_eV": {"reaction": "CH4(g) + SiH4(g) + 3 HF(g) → SiF3CH3* + 4 H2(g)", "rev-vdW-DF2": -4.18, "r²SCAN+rVV10": -4.46, "optB88-vdW": -4.43, "RPBE": -3.29, "range": "1.17 eV, 29% of their mean size (0.28 eV without RPBE)", "signs": "agree"}, "desorption": {"about": "Whole, by detailed balance with an ideal gas, assuming that every collision sticks with no barrier, on 15 sites a nm². It may react sooner. The adsorbate's atoms vibrate harmonically on a rigid slab, with imaginary modes and those under 50 cm⁻¹ raised to that, which understates the entropy of what is loosely bound.", "°C": [200, 300, 400], "rev-vdW-DF2_zero_point_change_on_adsorbing_eV": 0.01, "free_energy_of_adsorption_at_10_Pa_eV": {"rev-vdW-DF2": [0.81, 1.03, 1.25], "r²SCAN+rVV10": [0.79, 1.01, 1.23], "optB88-vdW": [0.73, 0.95, 1.16]}, "log10_rate_constant_per_s": {"rev-vdW-DF2": [12.6, 13.0, 13.2], "r²SCAN+rVV10": [12.3, 12.7, 13.0], "optB88-vdW": [11.6, 12.2, 12.5], "range": [1.0, 0.8, 0.7]}, "unbound_at_this_structure_or_too_weakly_bound_for_a_rate_in": ["RPBE"]}, "in_rev-vdW-DF2": {"bonded": "no bond to the slab", "bonds_to_the_slab_Å": "none, and the nearest contact is 3.31 Å", "own_bonds_Å": {"C1–H2": 1.1, "C1–H3": 1.1, "C1–H4": 1.1, "C1–Si5": 1.83, "Si5–F6": 1.6, "Si5–F7": 1.6, "Si5–F8": 1.59}, "bader_charge_e": -0.06, "bader_charges_e": {"C1": -0.78, "H2": 0.04, "H3": 0.04, "H4": 0.03, "Si5": 3.17, "F6": -0.86, "F7": -0.86, "F8": -0.84}, "work_function_eV": {"clean": 4.94, "with_it": 4.91}, "largest_move_of_a_slab_atom_Å": 0.01, "wavenumbers_cm-1": "19i 15 28 35 37 52 126 209 213 309 313 363 669 768 769 861 917 935 1262 1397 1400 2952 3025 3038", "poses_and_their_eV_above_it_on_the_structures_mesh": [["no bond to the slab", 0.0], ["no bond to the slab", 0.07]], "structure_Å": "C1 0.00 0.00 3.26; H2 0.92 0.32 3.78; H3 -0.39 -0.90 3.75; H4 0.26 -0.26 2.22; Si5 -1.25 1.34 3.29; F6 -2.61 0.91 2.55; F7 -0.74 2.66 2.56; F8 -1.65 1.76 4.77"}, "run_times": ["a search for a fragment's poses with the learned potential PET-MAD (95 atoms): 741 s on 16 vCPUs (AMD EPYC).", "relaxations with a learned potential, and not DFT (95 atoms): 18 s on one shared H100.", "rev-vdW-DF2 relaxation of a slab, 6 runs (87 to 95 atoms): 36 to 636 s each on 16 vCPUs (AMD EPYC, Intel Xeon).", "rev-vdW-DF2 single point on a slab, with a search for lower electronic states, 3 runs (87 to 95 atoms): 24 to 358 s each on 16 vCPUs (AMD EPYC).", "r²SCAN+rVV10 single point on a slab, with a search for lower electronic states, 2 runs (87 to 95 atoms): 135 to 264 s each on 16 vCPUs (AMD EPYC).", "optB88-vdW single point on a slab, with a search for lower electronic states, 2 runs (87 to 95 atoms): 43 to 314 s each on 16 vCPUs (AMD EPYC, Intel Xeon).", "RPBE single point on a slab, with a search for lower electronic states, 2 runs (87 to 95 atoms): 48 to 357 s each on 16 vCPUs (AMD EPYC, Intel Xeon).", "rev-vdW-DF2 force constants of an adsorbate by finite differences in the DFT code, 2 runs (95 atoms): 538 to 1,722 s each on 16 vCPUs (AMD EPYC, Intel Xeon)."]}